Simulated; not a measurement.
{"formula": "NaBiPd2F8", "space_group": "I422", "property": "Bader charges", "method": {"name": "r²SCAN, with Bader's analysis of the density", "program": "our DFT code", "known_error": "In our tests on over 100 crystals, our DFT code's and VASP's mean charges of an element differed by 0.01 e in the median, and by about 0.3 e at most, in perchlorates, where our DFT code's match a calculation with all the electrons."}, "notes": ["A Bader charge is not an oxidation state: in a salt it's usually smaller, and in an alloy it also counts how the atoms share the space.", "Our own script averages the atoms' charges, and gives any maximum of the density on a bond between two like atoms of a non-metal or metalloid to those atoms.", "The values leave out spin–orbit coupling.", "The remaining notes are on the crystal's structure and ground state.", "Without spin–orbit coupling, the gap in r²SCAN of a compound of Pb, Bi or Po can be far wider than the real one, as it is in PbTe and Bi₂Te₃.", "With spin–orbit coupling a gap in r²SCAN is usually too narrow, so it needn't be nearer the real one than the gap without."], "structure": {"cell": {"a": 5.578, "c": 10.611}, "sites": [["Na", "2a", 0, 0, 0], ["Bi", "2b", 0, 0, 0.5], ["Pd", "4d", 0, 0.5, 0.25], ["F", "16k", 0.1718, 0.3196, 0.6158]], "relaxed_in": "r²SCAN", "starting_structure": "a calculated one, made by putting other elements into a structure from the Materials Project or the Crystallography Open Database and relaxing it with the learned potential PET-OMat"}, "values": {"mean_charges_e": {"Na": 0.92, "Bi": 2.3, "Pd": 1.17, "F": -0.7}, "mean_basin_volumes_Å3": {"Na": 8.3, "Bi": 16.1, "Pd": 16.5, "F": 13.3}}, "ground_state": {"method": "r²SCAN", "program": "our DFT code", "energy_above_hull_meV_per_atom": 16, "magnetic_order": "none"}, "run_times": {"this_property": ["Our DFT code, r²SCAN single point with Bader charges (12 atoms, 245 k-points): 26 s on 4 vCPUs (Intel Xeon)."]}}